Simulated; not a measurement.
{"formula": "Ag3GeTe4", "space_group": "I-42m", "property": "relaxed structure and formation energy", "method": {"name": "r²SCAN+rVV10", "program": "dft", "known_error": "On compounds with a large volume per atom in our tests, it missed measured formation enthalpies by 0.06 eV per atom and volumes by 1.7% on average. Its competing phases and elements may have used one too. Put on one zero, their energies agreed within 0.13 meV per atom in nine of ten, but about one magnetic run in fifty ended in another state."}, "notes": ["A learned potential took the relaxation's first steps, and DFT finished it. No distortion of lower symmetry was looked for, except any that an order of spins or orbitals brings, so the crystal may be unstable against one.", "The values with spin–orbit coupling rest on a further run, with no atom moved. All the others leave it out.", "The hull is built from a list of measured and predicted phases of these elements, in the same method. Most of those were relaxed by a learned potential and then loosely by DFT, which in a few left the potential's cell as it was.", "In our tests the cohesive energies of 22 transition metals missed by 0.4 eV per atom on average, and a compound carries its elements' errors in proportion.", "The states at the Fermi level are averaged over about 0.1 eV.", "A label such as Ag1 counts that element's sites, in the structure's order.", "The formation energy is relative to fcc Ag, diamond Ge and trigonal Te.", "Our list of phases has no other structure of this formula, so none was compared."], "values": {"formation_energy_eV_per_atom": -0.038, "energy_above_hull_meV_per_atom": 26, "cohesive_energy_eV_per_atom": 2.99, "band_gap_eV": 0.0, "states_at_fermi_level_per_eV_per_atom": 0.59, "unenhanced_sommerfeld_coefficient_mJ_per_K2_per_mol_of_atoms": 1.39, "density_g_per_cm3": 6.17, "volume_Å3_per_atom": 30.53, "magnetic_order": "none", "formation_energy_with_spin_orbit_eV_per_atom": -0.038, "band_gap_with_spin_orbit_eV": 0.0, "states_at_fermi_level_with_spin_orbit_per_eV_per_atom": 0.54, "dimensions_of_bonding": 3, "is_polar": false, "nearest_neighbours_Å": {"Ge–Te": 2.61, "Ag–Te": 2.73}, "neighbours": {"Ag1": "4 Te at 2.75 Å [AgTe₄ tetrahedron]", "Ag2": "4 Te at 2.73 Å [AgTe₄ tetrahedron]", "Ge": "4 Te at 2.61 Å [GeTe₄ tetrahedron]", "Te": "1 Ge at 2.61 Å and 3 Ag (2 at 2.73 and 1 at 2.75 Å)"}, "lowest_mixture_of_other_formulas": [{"formula": "Ag8GeTe6", "space_group": "Pna2_1", "share_of_atoms": 0.703, "formation_energy_eV_per_atom": -0.076, "structure_is_by_analogy": true}, {"formula": "GeTe", "space_group": "R-3m", "share_of_atoms": 0.156, "formation_energy_eV_per_atom": -0.069, "structure_is_from": "Alexandria"}, {"formula": "Te", "share_of_atoms": 0.141}], "energy_above_that_mixture_meV_per_atom": 26}, "structure": {"cell": {"a": 6.226, "c": 12.598}, "sites": [["Ag", "2a", 0, 0, 0], ["Ag", "4d", 0, 0.5, 0.25], ["Ge", "2b", 0, 0, 0.5], ["Te", "8i", 0.2403, 0.2403, 0.3782]], "relaxed_in": "r²SCAN+rVV10", "before_relaxation": {"source": "a calculated one from the Open Quantum Materials Database", "space_group": "I-42m", "cell": {"a": 6.371, "c": 12.662}, "sites": [["Ag", "2a", 0, 0, 0], ["Ag", "4d", 0, 0.5, 0.25], ["Ge", "2b", 0, 0, 0.5], ["Te", "8i", 0.2413, 0.2413, 0.3777]]}}, "notes_on_the_results": {"notes": ["Through its 4 Te, each Ag shares corners with 8 Ag (Ag–Te–Ag 107 to 108°) and 4 Ge. Through its 4 Te, Ge shares corners with 12 Ag.", "The relaxed crystal is itself among the listed phases, one from OQMD.", "No lower state came from starting with parallel or opposed spins."]}, "run_times": {"relaxation_and_ground_state": ["The learned potential PET-MAD, first guess at the structure, which DFT may not use (8 atoms): 14 s on 4 vCPUs (AMD EPYC).", "r²SCAN+rVV10 single point, 9 runs (8 atoms): from 10 s (128 k-points, light settings) to 25 s (392 k-points) on 4 vCPUs (AMD EPYC), summing to 2.6 min.", "r²SCAN+rVV10 single point, 3 runs (16 atoms, 64 k-points, spin-polarised, light settings): 15 to 19 s each on 16 vCPUs (AMD EPYC), summing to 50 s.", "r²SCAN+rVV10 relaxation (8 atoms, 147 k-points, 5 steps): 10 s on 16 vCPUs (AMD EPYC).", "r²SCAN+rVV10 single point with band energies (8 atoms, 200 k-points, bands at 99 k-points): 13 s on 16 vCPUs (AMD EPYC).", "r²SCAN+rVV10 single point with density of states (8 atoms, 75 k-points, 600-point k-mesh for the density of states): 22 s on 4 vCPUs (AMD EPYC).", "r²SCAN+rVV10+SOC single point with density of states (8 atoms, 75 k-points, 600-point k-mesh for the density of states): 25 s on 16 vCPUs (AMD EPYC).", "Together these used 39 vCPU-minutes."]}}